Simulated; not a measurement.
{"formula": "BaPdPtGa2", "space_group": "I-4m2", "property": "Bader charges", "method": {"name": "r²SCAN, with Bader's analysis of the density", "program": "our DFT code", "known_error": "In our tests on over 100 crystals, our DFT code's and VASP's mean charges of an element differed by 0.01 e in the median, and by about 0.3 e at most, in perchlorates, where our DFT code's match a calculation with all the electrons."}, "notes": ["A Bader charge is not an oxidation state: in a salt it's usually smaller, and in an alloy it also counts how the atoms share the space.", "Our own script averages the atoms' charges, and gives any maximum of the density on a bond between two like atoms of a non-metal or metalloid to those atoms.", "Electrons between the atoms, as in an electride, count as an atom's unless the density has a maximum there.", "The values leave out spin–orbit coupling."], "structure": {"cell": {"a": 4.429, "c": 11.175}, "sites": [["Ba", "2a", 0, 0, 0], ["Pd", "2c", 0, 0.5, 0.25], ["Pt", "2d", 0, 0.5, 0.75], ["Ga", "4e", 0, 0, 0.356]], "relaxed_in": "r²SCAN", "starting_structure": "a calculated one from the Alexandria database"}, "values": {"mean_charges_e": {"Ba": 1.3, "Pd": -0.59, "Pt": -1.08, "Ga": 0.19}, "mean_basin_volumes_Å3": {"Ba": 26.1, "Pd": 21.3, "Pt": 25.1, "Ga": 18.5}}, "ground_state": {"method": "r²SCAN", "program": "our DFT code", "energy_above_hull_meV_per_atom": 47, "magnetic_order": "none"}, "run_times": {"this_property": ["Our DFT code, r²SCAN single point with Bader charges (5 atoms, 864 k-points): 42 s on 4 vCPUs (Intel Xeon)."]}}